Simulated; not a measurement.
{"formula": "Ta3Fe2", "space_group": "P4/mmm", "property": "optical response and colour of a metal", "method": {"name": "r²SCAN", "program": "dft", "known_error": "In our tests on 21 metals, its reflectance near 633 nm missed the measured one by 4 percentage points in the median, but by 19 to 28 in copper, TiN and AuAl₂, and in an earlier test by 38 in VN."}, "notes": ["The spectrum is that of independent particles, without local fields or spin–orbit coupling. The free electrons' damping isn't calculated, but taken as 0.1 eV. The transitions between bands are smeared by 0.1 eV, and their lifetimes, which would smooth peaks and dips, are left out.", "A reflectance is a flat surface's at normal incidence, and the colour is that of its mirror reflection in daylight. They and ε are means over polarisations. The film is free-standing and has that mean ε, and the sunlight is AM1.5G. The sphere is far smaller than the wavelength, and a value for a range is a mean over photon energy.", "These are the figures of the magnetic order that is given, and can change much with that order. The plasma energy and colour can be far off if the moments are false.", "The lowest plasmon is taken as the first energy at which ε₁ rises through zero with an ε₂ under 2, or under 5 if that zero is sharp. The strongest peak of energy loss can lie far higher. Over 8 eV ε₁ often grazes zero, so the plasmon can be many eV wide, and another zero could have counted. Its energy hasn't been tested against measurement.", "The remaining notes are on the crystal's structure and ground state.", "r²SCAN puts the magnetic metals Cr, Fe and Co too low in energy beside many of their compounds, so one that has been made can seem unstable, most of all where that element is among its competing phases.", "r²SCAN can give a metal moments that are too large, or that the real one lacks, and can choose the wrong order."], "caution": "The crystal's structure or ground state is in some doubt; see the notes after the results.", "values": {"unscreened_plasma_energy_of_free_electrons_eV": 4.33, "least_unscreened_plasma_energy_over_polarisations_eV": 2.83, "polarisation_of_plasmon_and_onset": "across c", "lowest_plasmon_eV": 21.08, "interband_onset_eV": null, "reflectance_percent": {"450 nm": 54, "550 nm": 54, "633 nm": 54, "650 nm": 55}, "permittivity_at_633_nm": {"ε1": 1.5, "ε2": 22}, "interband_ε2": {"0.5 eV": 73, "0.75 eV": 60, "1 eV": 44, "1.25 eV": 33, "1.5 eV": 29, "2 eV": 22, "3 eV": 19, "5 eV": 14}, "colour_CIELAB": {"L*": 78, "a*": 0, "b*": 0, "C*": 0}, "sunlight_absorbed_by_an_opaque_piece_percent": 40, "daylight_through_a_10_nm_film_percent": 20, "width_of_hyperbolic_range_eV": 0.0, "absorption_of_a_small_sphere_in_water_um2_per_um3": {"400 to 700 nm": 12, "700 to 1350 nm": 4.6}, "mean_interband_ε2_from_800_to_2500_nm": 46}, "structure": {"cell": {"a": 3.087, "c": 15.936}, "sites": [["Ta", "1a", 0, 0, 0], ["Ta", "1d", 0.5, 0.5, 0.5], ["Ta", "2g", 0, 0, 0.1906], ["Ta", "2g", 0, 0, 0.3828], ["Fe", "2h", 0.5, 0.5, 0.096], ["Fe", "2h", 0.5, 0.5, 0.2887]], "relaxed_in": "r²SCAN", "starting_structure": "a calculated one from the Alexandria database"}, "ground_state": {"method": "r²SCAN", "program": "dft", "energy_above_hull_meV_per_atom": 54, "magnetic_order": "ferromagnetic", "kind_of_order_is_decided_in_this_method": false}, "notes_on_the_results": {"notes": ["The free electrons' plasma energy is 4.33 eV (4.9 across c and 2.8 along c). The plasmon is given for light polarised across c, where the crystal conducts best. That polarisation's ε₁ first rises through zero at 1.96 eV, but with an ε₂ of 22 that is too damped to count as a plasmon. The lowest zero that is sharp, or has little loss, is the plasmon at 21.08 eV.", "For light polarised across c, the ε₂ of the transitions between bands is already over 1 at 0.3 eV, the lowest energy that is looked at, so no onset is given. A clear window, in which it stays under 1 just above the plasmon, is looked for only where the plasmon lies under 5 eV.", "At 633 nm, depending on the polarisation, it reflects 56% across c and 51% along c, a contrast of 4 points by the unrounded values.", "The absorption of a small sphere of it in water has no strong, clear peak between 0.5 and 5 eV, but rises to 39 μm² per μm³ by 5 eV. The sphere's plasmon needs ε₁ near −3.5 and a small ε₂.", "From 1.71 eV to 1.96 eV, ε₁ is negative for one polarisation and positive for another, and that is the widest of several such stretches. But to count as hyperbolic it has to be larger in size than ε₂ in both, and no such range is 0.05 eV wide. Within that stretch it comes nearest at 1.84 eV, where ε is −1.3 + 25i across c and 2.1 + 21i along c.", "The remaining notes are on the crystal's structure and ground state.", "Learned potentials relaxed some other structures of this formula and put them higher, and DFT didn't calculate them, so one may still be lower.", "The magnetic order is undecided, since the lowest states are too close to rank with confidence."]}, "run_times": {"this_property": ["r²SCAN single point with independent-particle optics (10 atoms, 576 k-points, 288-point k-mesh for the optics, 173 bands, k·p interpolation between the k-points, spin-polarised): 4.4 min on 4 vCPUs (AMD EPYC)."]}}